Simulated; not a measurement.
{"title": "Condensation, on hydroxylated anatase TiO₂(001), with 4.7 terminal OH per nm²: first TiCl₄ binds at O–H and loses Cl as HCl; then H₂O replaces the grafted group's Cl with OH, releasing HCl (three times); and in this step the grafted group loses OH as H₂O to another O–H", "sort": "condensation", "process": "Steps of this sort occur in a film's cross-linking during atomic layer deposition. These molecules and this surface are one of many combinations that were calculated for comparison, and need not be a working process.", "equation": "O–H* + O–Ti(OH)₃* → (O)₂Ti(OH)₂* + H₂O", "notation": "A star marks what is bound to the surface. The atoms before a grafted atom count the surface's hydrogens that its ligands have taken, and it may be bonded to more.", "surface": "hydroxylated anatase TiO₂(001), with 4.7 terminal OH per nm², carrying the product of O–H* + TiCl₄ → O–TiCl₃* + HCl, and then of O–TiCl₃* + H₂O → O–TiCl₂(OH)* + HCl, and then of O–TiCl₂(OH)* + H₂O → O–TiCl(OH)₂* + HCl, and then of O–TiCl(OH)₂* + H₂O → O–Ti(OH)₃* + HCl. Its Ti atom is bonded to two O of the face's own", "molecules": ["TiCl₄, titanium tetrachloride", "H₂O, water"], "series": [{"series": "on several surfaces: first TiCl₄ binds at X–H and loses Cl as HCl; then H₂O replaces the grafted group's Cl with OH, releasing HCl (three times); and in this step the grafted group loses OH as H₂O to another X–H", "what_changes": "the surface", "here": "hydroxylated anatase TiO₂(001), with 4.7 terminal OH per nm²"}], "method": {"slab": "The slab was cut from the bulk crystal, with 4 trilayers, of which the lowest 2 are held. Split water has opened every third row of its Ti–O–Ti bridges, at places that were sought with the learned potential PET-MAD and ranked in r²SCAN+rVV10. Its back has the same ending, which is held too. The cell has r²SCAN+rVV10's own lattice constants. The spacing of the opened rows is this cell's, and the slab leaves out the real clean face's reconstruction. One OH in six gives no hydrogen bond. For this record DFT relaxed all but the 63 held atoms of the slab's 132 (Ti₃₇H₁₄O₈₁), in a periodic cell of 11.33 by 11.33 Å at 90° (1.28 nm²) that is 27.5 Å high.", "dft": "Plane-wave PAW DFT in our DFT code, with a cutoff of 540 eV (around which the plane waves fade out), a 2×2 mesh of k-points shifted from Γ by 0.5 and 0.5 of a step, Gaussian smearing of 0.01 eV and a dipole correction. Each gas is one molecule in a box, at the same cutoff. Structures were converged on r²SCAN+rVV10's own forces, to 0.03 eV/Å unless a doubt says otherwise, by our optimiser, in which a learned potential only chooses the next point. Each energy is then a single point with a search for lower electronic states, magnetic ones included. The values in HSE06-D3(BJ), rev-vdW-DF2, RPBE and ωB97M-V are such single points on r²SCAN+rVV10's structures, and not those methods' own minima or saddles. RPBE has no dispersion term, so can put a state that dispersion binds, as it does a large adsorbed molecule, far too high.", "search": "Paths were searched with the potential PET-MAD (PET-MAD-S 1.6, learned from r²SCAN without spin), with D3(BJ) added. From 36 choices of reacting atoms it relaxed 213 poses with the bonds half made, tried to climb from 32 of them to saddles, and drove the bonds from 20 other starts, and found 34 paths, repeats included. The choices were of these sorts: at an OH bonded to one Ti, with that group's own hydrogen; at an OH bonded to two Ti, with that group's own hydrogen; at an OH bonded to one Ti, with the proton of a neighbour, an OH bonded to one Ti; at an O atom bonded to two Ti, with the proton of a neighbour, an OH bonded to one Ti; at an O atom bonded to three Ti, with the proton of a neighbour, an OH bonded to one Ti; at an O atom bonded to three Ti, with the proton of a neighbour, an OH bonded to two Ti; with the proton of an OH bonded to one Ti, the Ti keeping the bonds that it has; with the proton of an OH bonded to two Ti, the Ti keeping the bonds that it has. A second learned potential made 192 further searches for saddles. 6 of the lowest paths were then tried in DFT. The record gives one that runs downhill from the gas if there is one, and otherwise the lowest, preferring those without side reactions. Each saddle has a negative curvature in DFT, and was followed down on both sides. A lower path, or another reaction altogether, may exist.", "zero_point_terms": "They are harmonic, from the vibrations of 12 atoms at and around the reacting bonds, with all the others held. Each is for r²SCAN+rVV10's own states, and needn't suit a method whose value is between others.", "warnings": "The optimiser's points go through the program's interface for dynamics, which can warn of a trajectory's energy whenever the search jumps to an unrelated structure. A real change of electronic state at a given structure shows against its single point, and is then listed as a doubt."}, "known_errors": ["This sort of step hasn't been checked against measurements. Where 17 of our saddles' energies from the gas were set against experiments, mostly for small molecules on silicon and metals, r²SCAN+rVV10 was off by 0.38 eV on average (70% of their mean size), and too low in 16. On the same structures the error was 0.30 eV (55%) in rev-vdW-DF2, 0.28 eV (51%) in RPBE.", "In 97 random steps of this kind, searched with one potential, a second search with twice the tries found a path more than 0.1 eV lower, or one with no barrier, in 16, where barriers averaged 0.9 eV. Three slower ones hadn't ended, and neither search can find a mechanism that wasn't among its routes.", "On our structures, mostly of non-metals, VASP's single points repeated 133 of r²SCAN+rVV10's barriers to 0.008 eV on average (1% of their mean size), and 159 reaction energies to 0.012 eV (1%). A finer k-mesh moved such values by under 0.01 eV on average (under 1%), and by 0.17 eV at most.", "Energies are electronic ones, extrapolated to no smearing, with no zero-point, thermal or entropy terms and no spin–orbit coupling. They hold for this slab and coverage, and the slab's size wasn't varied for this case."], "doubts": ["Some of these results are doubtful; see the notes after them."], "reacting_bonds": {"site_and_mechanism": "with the proton of an OH bonded to one Ti, the Ti keeping the bonds that it has", "bonds_to_form": ["H131–O130"], "bonds_to_break": ["O119–H131"], "bonds_free_to_break_or_stay": ["Ti124–O130"]}, "outcome": "One saddle was found on the path. The path's largest rise is from the surface before the step to the products apart.", "values": [{"quantity": "barrier", "definition": "The energy of the saddle less that of the surface before the step. The path itself starts 0.03 eV above the latter, and no barrier between those two was calculated.", "eV": {"r²SCAN+rVV10": 0.41, "HSE06-D3(BJ)": 0.47, "rev-vdW-DF2": 0.37, "RPBE": 0.46, "ωB97M-V": 0.51}, "agreement": "The slab's 4 methods with dispersion span 0.14 eV, or 34% of r²SCAN+rVV10's value.", "zero_point_term_to_add_eV": {"r²SCAN+rVV10": -0.07}}, {"quantity": "reverse barrier", "definition": "The energy of the saddle less that of the path's end.", "eV": {"r²SCAN+rVV10": 0.08, "HSE06-D3(BJ)": 0.11, "rev-vdW-DF2": 0.08, "RPBE": 0.06, "ωB97M-V": 0.14}, "agreement": "The slab's 4 methods with dispersion span 0.06 eV.", "zero_point_term_to_add_eV": {"r²SCAN+rVV10": -0.11}}, {"quantity": "largest rise", "definition": "Each method's own largest rise from one state to a later one, between the reactants and the products, among the states that it calculated. In r²SCAN+rVV10 it's from the surface before the step to the products apart.", "eV": {"r²SCAN+rVV10": 1.94, "HSE06-D3(BJ)": 1.93, "rev-vdW-DF2": 1.72, "RPBE": 1.45, "ωB97M-V": 1.98}, "agreement": "The slab's 4 methods with dispersion span 0.26 eV, or 13% of r²SCAN+rVV10's value.", "zero_point_term_to_add_eV": {"r²SCAN+rVV10": -0.07}}, {"quantity": "reaction energy", "definition": "The energy of the products apart less that of the surface before the step. It's negative where the step releases energy. The surface after was relaxed from this path's end, and may not be in its lowest form.", "eV": null}, {"quantity": "reaction energy to the lowest product found", "definition": "The same equation's energy, to the lowest product of a separate search over sites and conformers, which a learned potential proposed and DFT relaxed. No path to that product was calculated. Its route or site, before it relaxed: at an OH bonded to two Ti, with that group's own hydrogen. In it Ti100 is bonded to O109, O113, O83, O94 and O91; O121 is bonded to Ti106 and Ti124; Ti124 is bonded to O121, O127, O116 and O130.", "eV": null}, {"quantity": "reaction energy before anything leaves", "definition": "The energy of the path's end less that of the surface before the step.", "eV": null}, {"quantity": "desorption energy of what leaves", "definition": "The energy of the products apart less that of the path's end. It includes the surface's relaxation afterwards, and no barrier to it was searched for.", "eV": {"r²SCAN+rVV10": 1.61, "HSE06-D3(BJ)": 1.57, "rev-vdW-DF2": 1.42, "RPBE": 1.05, "ωB97M-V": 1.61}, "agreement": "The slab's 4 methods with dispersion agree on the sign, and span 0.19 eV, or 12% of r²SCAN+rVV10's value. RPBE, without dispersion, has the same sign as r²SCAN+rVV10.", "zero_point_term_to_add_eV": {"r²SCAN+rVV10": -0.1}}], "rate_constants": {"about": "log₁₀ of rates in s⁻¹ over one saddle at one site, by harmonic transition-state theory. Each takes its method's energies, and r²SCAN+rVV10's quantum vibrations of the atoms that the zero-point terms cover, with those under 50 cm⁻¹ raised to that. The spread is that of the methods with dispersion. It isn't the whole error, since tunnelling, other paths, anharmonic motion and the other atoms' entropy are left out. None is given where a barrier is too low for the theory, or from a molecule that the method binds by under 3kT. They haven't been checked against measurements, and aren't rates of growth or etching.", "tables": [{"of": "From the surface before the step over the saddle. The products lie above this saddle, so the whole step can be far slower.", "rates": [{"celsius": 100, "log10_per_second": {"r²SCAN+rVV10": 7.7, "HSE06-D3(BJ)": 6.9, "rev-vdW-DF2": 8.2, "RPBE": 7.1, "ωB97M-V": 6.3}, "spread_in_decades": 1.9}, {"celsius": 200, "log10_per_second": {"r²SCAN+rVV10": 8.6, "HSE06-D3(BJ)": 8.0, "rev-vdW-DF2": 9.1, "RPBE": 8.2, "ωB97M-V": 7.6}, "spread_in_decades": 1.5}, {"celsius": 300, "log10_per_second": {"r²SCAN+rVV10": 9.3, "HSE06-D3(BJ)": 8.8, "rev-vdW-DF2": 9.6, "RPBE": 8.9, "ωB97M-V": 8.4}, "spread_in_decades": 1.2}, {"celsius": 400, "log10_per_second": {"r²SCAN+rVV10": 9.7, "HSE06-D3(BJ)": 9.3, "rev-vdW-DF2": 10.0, "RPBE": 9.4, "ωB97M-V": 9.0}, "spread_in_decades": 1.0}]}]}, "states": {"about": "All of these are r²SCAN+rVV10's, unless a key names another method. An atom's number is its place in the cell, and a bonded neighbour is any atom within about 1.3 times the sum of the covalent radii, which at a saddle can be a mere contact. Energies count from the surface before the step, with any arriving gas far away. An imaginary wavenumber is from DFT's curvature along a direction that the optimiser's model gave, so its size is a lower limit. Stiff vibrations are the harmonic ones above 1300 cm⁻¹, of the atoms around the reacting bonds alone. A slab's gap and edges are those of the whole thin slab at its k-points, surface states and underside included, so they aren't the material's own. Those points omit Γ, so they can overstate even the slab's gap, and serve only to compare states. Where a molecule has no bound empty level, its LUMO is a state of its box. The dipole is the whole cell's, and is positive where its positive end is on top.", "in_order": [{"state": "the surface before the step", "is": "a minimum", "energy_eV": 0.0, "lengths_Å": {"H131–O130": 2.3, "O119–H131": 0.97, "Ti124–O130": 1.81}, "stiff_vibrations_per_cm": [3565, 3676, 3848, 3859], "bonded_neighbours_Å": {"O119": "H131 0.97, Ti108 1.86", "Ti124": "O127 1.80, O130 1.81, O116 1.86, O125 2.02, O113 2.03", "O130": "H132 0.97, Ti124 1.81", "H131": "O119 0.97"}, "bader_charges_e": {"O119": -1.19, "Ti124": 2.31, "O130": -1.17, "H131": 0.61}, "gap_eV": {"r²SCAN+rVV10": 3.04, "HSE06-D3(BJ)": 4.18}, "band_edges_from_the_vacuum_eV": {"r²SCAN+rVV10": {"highest_filled": -7.75, "lowest_empty": -4.72}, "HSE06-D3(BJ)": {"highest_filled": -8.55, "lowest_empty": -4.37}}, "dipole_e_Å": 0.14}, {"state": "the path's start", "is": "a minimum", "energy_eV": 0.03, "lengths_Å": {"H131–O130": 2.05, "O119–H131": 0.98, "Ti124–O130": 1.84}}, {"state": "the saddle", "is": "a saddle", "energy_eV": 0.41, "lengths_Å": {"H131–O130": 1.14, "O119–H131": 1.34, "Ti124–O130": 1.99}, "angles_deg": {"O119–H131–O130": 169, "Ti124–O130–H131": 119}, "imaginary_wavenumber_per_cm": 482, "stiff_vibrations_per_cm": [1626, 3736, 3841, 3846], "bonded_neighbours_Å": {"O119": "Ti108 1.74", "Ti124": "O116 1.78, O127 1.80, O113 1.93, O130 1.99, O125 2.04", "O130": "H132 0.97, H131 1.14, Ti124 1.99", "H131": "O130 1.14"}, "bader_charges_e": {"O119": -1.1, "Ti124": 2.31, "O130": -1.22, "H131": 0.65}, "gap_eV": {"r²SCAN+rVV10": 3.04, "HSE06-D3(BJ)": 4.19}, "dipole_e_Å": 0.36}, {"state": "the path's end", "is": "a minimum", "energy_eV": 0.33, "lengths_Å": {"H131–O130": 0.98, "O119–H131": 2.13, "Ti124–O130": 2.07}, "stiff_vibrations_per_cm": [1662, 3008, 3560, 3837, 3853], "bonded_neighbours_Å": {"O119": "Ti108 1.69", "Ti124": "O116 1.78, O127 1.80, O113 1.88, O125 2.02, O130 2.07", "O130": "H131 0.98, H132 1.00, Ti124 2.07", "H131": "O130 0.98"}, "bader_charges_e": {"O119": -1.05, "Ti124": 2.3, "O130": -1.24, "H131": 0.64}, "gap_eV": {"r²SCAN+rVV10": 3.04, "HSE06-D3(BJ)": 4.19}, "dipole_e_Å": 0.36}, {"state": "the surface after the step", "is": "a minimum", "stiff_vibrations_per_cm": [3504, 3845], "bonded_neighbours_Å": {"O119": "Ti108 1.68", "Ti124": "O127 1.78, O116 1.79, O113 1.79, O125 1.94"}, "bader_charges_e": {"O119": -1.03, "Ti124": 2.24}, "gap_eV": {"r²SCAN+rVV10": 2.86, "HSE06-D3(BJ)": 3.99}, "band_edges_from_the_vacuum_eV": {"r²SCAN+rVV10": {"highest_filled": -7.48, "lowest_empty": -4.63}, "HSE06-D3(BJ)": {"highest_filled": -8.22, "lowest_empty": -4.23}}, "dipole_e_Å": 0.2}, {"state": "the leaving gas", "is": "a molecule of H₂O", "lengths_Å": {"H131–O130": 0.96}, "stiff_vibrations_per_cm": [1642, 3810, 3913], "bonded_neighbours_Å": {"O130": "H131 0.96, H132 0.96", "H131": "O130 0.96"}, "bader_charges_e": {"O130": -1.13, "H131": 0.57}, "homo_lumo_gap_eV": {"r²SCAN+rVV10": 7.22, "HSE06-D3(BJ)": 7.97}}]}, "structures": {"about": "Positions in Å of the reacting groups and the atoms that hold them, with the vacuum along +z. The slab is periodic in its plane, so two bonded atoms may be printed a cell apart. The minima and saddles are r²SCAN+rVV10's.", "the path's start": "Ti108 7.56 6.09 15.51; O113 11.30 7.53 15.90; O116 11.29 5.58 17.40; O119 7.52 5.18 17.13; Ti124 11.02 7.32 17.88; O125 11.01 9.31 17.47; O127 12.26 7.52 19.20; O130 9.29 7.14 18.48; H131 8.11 5.62 17.78; H132 8.69 7.89 18.47", "the saddle": "Ti108 7.57 6.13 15.58; O113 11.37 7.53 15.93; O116 11.15 5.57 17.39; O119 7.70 5.33 17.12; Ti124 10.96 7.29 17.80; O125 10.73 9.28 17.44; O127 12.18 7.54 19.10; O130 9.06 6.99 18.34; H131 8.48 6.14 17.85; H132 8.49 7.75 18.16", "the path's end": "Ti108 7.56 6.12 15.58; O113 11.45 7.55 15.91; O116 11.13 5.62 17.40; O119 7.51 5.17 16.97; Ti124 11.13 7.37 17.75; O125 10.78 9.33 17.42; O127 12.48 7.58 18.91; O130 9.14 7.22 18.31; H131 8.80 6.30 18.23; H132 8.55 7.69 17.64"}, "notes_on_the_results": {"doubts": ["This path's product lies 1.3 eV above the lowest that was found in r²SCAN+rVV10, so the rise to it is this path's alone, and the step's may be far lower."]}, "run_times": ["search for the lowest product with the learned potential PET-MAD and D3(BJ), 5 runs (131 to 134 atoms): 593 to 1,070 s each on 16 vCPUs (AMD EPYC).", "first guesses at the step's saddles with the learned potential PET-MAD and D3(BJ), 5 runs (131 to 134 atoms): 364 to 969 s each on 16 vCPUs (AMD EPYC, Intel Xeon).", "relaxations with a learned potential, and not DFT, 5 runs (129 to 132 atoms): 21 to 55 s each on one shared H100.", "checks of the proposed structures with the learned potential PET-MAD and D3(BJ), 6 runs (131 to 134 atoms): 40 to 322 s each on 8 vCPUs (AMD EPYC, Intel Xeon).", "r²SCAN+rVV10 relaxation in our DFT code, with the learned potential PET-MAD choosing the steps, 28 runs (126 to 132 atoms): 73 to 495 s each on 16 vCPUs (AMD EPYC, Intel Xeon).", "r²SCAN+rVV10 single point in our DFT code, with a search for lower electronic states, 33 runs (126 to 132 atoms): 209 to 1,114 s each on 16 vCPUs (AMD EPYC, Intel Xeon, Intel Xeon 6975P-C).", "r²SCAN+rVV10 relaxation of a molecule in our DFT code, with the learned potential PET-MAD choosing the steps, 3 runs (3 to 5 atoms): 12 to 19 s each on 8 vCPUs (AMD EPYC).", "r²SCAN+rVV10 single point of a molecule in our DFT code, with a search for lower electronic states, 3 runs (3 to 5 atoms): 14 to 27 s each on 8 vCPUs (AMD EPYC).", "relaxations with the learned potential PET-MAD and D3(BJ), 2 runs (129 to 130 atoms): 132 to 249 s each on 16 vCPUs (AMD EPYC).", "search for the step's paths with the learned potential PET-MAD and D3(BJ) (132 atoms): 6,925 s on 16 vCPUs (AMD EPYC).", "searches for saddles and their ends with a learned potential, and not DFT, 3 runs (132 atoms): 9 to 270 s each on one shared H100.", "turning groups about their bonds, with no energies: 3 s on 4 vCPUs (AMD EPYC).", "r²SCAN+rVV10 search for saddles and their ends in our DFT code, with the learned potential PET-MAD choosing the steps (132 atoms): 4,775 s on 16 vCPUs (Intel Xeon).", "rev-vdW-DF2 single point in our DFT code, with a search for lower electronic states, 2 runs (129 to 132 atoms): 218 to 302 s each on 16 vCPUs (AMD EPYC, Intel Xeon).", "RPBE single point in our DFT code, with a search for lower electronic states, 2 runs (129 to 132 atoms): 186 to 345 s each on 16 vCPUs (Intel Xeon).", "HSE06-D3(BJ) single point in our DFT code, with a search for lower electronic states, 2 runs (129 to 132 atoms): 1,082 to 2,029 s each on 16 vCPUs (AMD EPYC, Intel Xeon).", "a run of our DFT code that needed more memory (129 atoms): 1,837 s on 16 vCPUs (Intel Xeon).", "ωB97M-V single point in our DFT code, with a search for lower electronic states, 2 runs (129 to 132 atoms): 92 to 103 s each on one H100.", "rev-vdW-DF2 single point of a molecule in our DFT code, with a search for lower electronic states (3 atoms): 23 s on 8 vCPUs (Intel Xeon).", "RPBE single point of a molecule in our DFT code, with a search for lower electronic states (3 atoms): 15 s on 8 vCPUs (Intel Xeon).", "HSE06-D3(BJ) single point of a molecule in our DFT code, with a search for lower electronic states (3 atoms): 22 s on 8 vCPUs (Intel Xeon).", "ωB97M-V single point of a molecule in our DFT code, with a search for lower electronic states (3 atoms): 29 s on 8 vCPUs (AMD EPYC).", "rev-vdW-DF2 single points on 3 structures in our DFT code, with a search for lower electronic states (132 atoms): 1,225 s on 16 vCPUs (Intel Xeon).", "RPBE single points on 3 structures in our DFT code, with a search for lower electronic states (132 atoms): 306 s on 16 vCPUs (AMD EPYC).", "HSE06-D3(BJ) single points on 3 structures in our DFT code, with a search for lower electronic states (132 atoms): 102 s on one H100.", "ωB97M-V single points on 3 structures in our DFT code, with a search for lower electronic states (132 atoms): 284 s on one H100.", "r²SCAN+rVV10 force constants by finite differences in our DFT code, 4 runs (129 to 132 atoms): 1,025 to 2,482 s each on 16 vCPUs (AMD EPYC, Intel Xeon).", "r²SCAN+rVV10 force constants by finite differences in our DFT code (3 atoms): 60 s on 8 vCPUs (Intel Xeon)."]}